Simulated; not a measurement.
{"formula": "Rb2Cd2TeO6", "space_group": "C2/m", "property": "relaxed structure and formation energy", "method": {"name": "r²SCAN", "program": "dft", "known_error": "On oxides and halides in our tests, it missed measured formation enthalpies by 0.07 eV per atom and volumes by 1% on average. Its competing phases and elements may have used any of our builds. Put on one zero, their energies agreed within 0.13 meV per atom in nine of ten, but about one magnetic run in fifty ended in another state."}, "notes": ["A learned potential took the relaxation's first steps, and DFT finished it. No distortion of lower symmetry was looked for, except any that an order of spins or orbitals brings, so the crystal may be unstable against one.", "The values with spin–orbit coupling rest on a further run, with no atom moved. All the others leave it out.", "The hull is built from a list of measured and predicted phases of these elements, in the same method. Most of those were relaxed by a learned potential and then loosely by DFT, which in a few left the potential's cell as it was.", "A label such as O1 counts that element's sites, in the structure's order.", "The formation energy is relative to bcc Rb, hcp Cd, trigonal Te and O₂ molecules.", "Our list of phases has no other structure of this formula, so none was compared.", "The gap of an oxide of Zn, Cd, In or tetravalent Sn in r²SCAN is often half the real one."], "structure": {"cell": {"a": 5.799, "b": 9.786, "c": 6.847, "beta": 108.79}, "sites": [["Rb", "4g", 0, 0.1765, 0], ["Cd", "4h", 0, 0.3356, 0.5], ["Te", "2c", 0, 0, 0.5], ["O", "4i", 0.2179, 0, 0.3331], ["O", "8j", 0.2026, 0.1435, 0.6705]], "relaxed_in": "r²SCAN", "before_relaxation": {"source": "a calculated one from the Alexandria database", "space_group": "C2/m", "cell": {"a": 5.9, "b": 9.917, "c": 6.929, "beta": 108.77}, "sites": [["Rb", "4g", 0, 0.1765, 0], ["Cd", "4h", 0, 0.3355, 0.5], ["Te", "2c", 0, 0, 0.5], ["O", "4i", 0.2179, 0, 0.3325], ["O", "8j", 0.2017, 0.1434, 0.6717]]}}, "values": {"formation_energy_eV_per_atom": -1.458, "energy_above_hull_meV_per_atom": 0, "cohesive_energy_eV_per_atom": 3.54, "band_gap_eV": 2.29, "gap_is_direct": false, "least_direct_gap_eV": 2.32, "density_g_per_cm3": 5.59, "volume_Å3_per_atom": 16.72, "magnetic_order": "none", "formation_energy_with_spin_orbit_eV_per_atom": -1.45, "band_gap_with_spin_orbit_eV": 2.29, "least_direct_gap_with_spin_orbit_eV": 2.32, "dimensions_of_bonding": 3, "is_polar": false, "nearest_neighbours_Å": {"Te–O": 1.96, "Cd–O": 2.32, "Rb–O": 2.82}, "neighbours": {"Rb": "6 O (2 at 2.82, 2 at 2.88 and 2 at 2.94 Å)", "Cd": "6 O (4 at 2.32 and 2 at 2.38 Å) [CdO₆ octahedron, angles 71 to 102°]", "Te": "6 O at 1.96 Å [TeO₆ octahedron]", "O1": "1 Te at 1.96 Å, 2 Cd at 2.32 Å and 2 Rb at 2.82 Å", "O2": "1 Te at 1.96 Å, 2 Cd at 2.32 and 2.38 Å and 2 Rb at 2.88 and 2.94 Å"}, "shortest_distances_of_other_pairs_Å": {"Cd–Cd": 3.22, "Rb–Rb": 3.24, "Rb–Cd": 3.71}, "lowest_mixture_of_other_formulas": [{"formula": "Rb6Te2O9", "space_group": "C2/c", "share_of_atoms": 0.515, "formation_energy_eV_per_atom": -1.559, "structure_is_from": "the Materials Project"}, {"formula": "Cd3TeO6", "space_group": "R-3", "share_of_atoms": 0.303, "formation_energy_eV_per_atom": -1.315, "structure_is_from": "OQMD"}, {"formula": "CdO", "space_group": "Fm-3m", "share_of_atoms": 0.182, "formation_energy_eV_per_atom": -1.257, "structure_is_from": "the Materials Project"}], "energy_above_that_mixture_meV_per_atom": -28}, "notes_on_the_results": {"notes": ["Through its 6 O, Cd shares edges with 3 Cd and 3 Te. Through its 6 O, Te shares edges with 6 Cd. That count leaves out Rb.", "The relaxed crystal is itself among the listed phases, one from Alexandria.", "No moments survive from a start with parallel spins.", "The band gap is indirect, from a point near k = (0.21, 1, −0.2) to Γ. The least direct gap lies at Γ. Here k is in the reciprocal axes of the conventional cell."]}, "run_times": {"relaxation_and_ground_state": ["The learned potential PET-MAD, first guess at the structure, which DFT may not use (11 atoms): 18 s on 4 vCPUs (AMD EPYC).", "r²SCAN single point, 2 runs (11 atoms): 12 s (48 k-points, spin-polarised) and 18 s (245 k-points) on 4 vCPUs (Intel Xeon).", "r²SCAN relaxation (11 atoms, 48 k-points, 4 steps): 9 s on 4 vCPUs (Intel Xeon).", "r²SCAN single point with band energies (11 atoms, 48 k-points, bands at 119 k-points): 6 s on 16 vCPUs (AMD EPYC).", "r²SCAN single point with band energies, 2 runs (11 atoms, 48 k-points): 11 s (bands at 20 k-points) and 13 s (bands at 45 k-points) on 4 vCPUs (AMD EPYC).", "r²SCAN single point (11 atoms, 32 k-points): 7 s on 4 vCPUs (AMD EPYC).", "r²SCAN+SOC single point with band energies (11 atoms, 32 k-points, bands at 12 k-points): 9 s on 16 vCPUs (AMD EPYC).", "Together these used 9.9 vCPU-minutes."]}}